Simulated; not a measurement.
{"formula": "La3As5O12", "space_group": "I-43m", "property": "piezoelectric response", "method": {"name": "r²SCAN, from the Berry phases and stresses of strained cells, the Born charges and the vibrations at Γ, at 0 K", "program": "dft", "known_error": "In our tests of r²SCAN on three crystals like wurtzite, d₃₃ was 2 to 20% from the measured one, and a soft crystal's coefficients, or those whose electrons' and atoms' parts largely cancel, can be much further off."}, "notes": ["The remaining notes are on the crystal's structure and ground state.", "The gap in r²SCAN is typically 20 to 30% too narrow, by our tests."], "caution": "The crystal's structure or ground state is in some doubt; see the notes after the results.", "values": {"largest_longitudinal_e_C_per_m2": null, "largest_longitudinal_d_pC_per_N": null, "largest_shear_d_pC_per_N": null, "size_of_hydrostatic_d_pC_per_N": null, "largest_longitudinal_g_mV_m_per_N": null, "largest_thickness_coupling_k2_percent": null, "largest_shear_thickness_coupling_k2_percent": null, "largest_clamped_film_e31f_C_per_m2": null, "largest_harvesting_figure_GPa": null, "e_C_per_m2": null, "d_pC_per_N": null}, "structure": {"cell": {"a": 10.937}, "sites": [["La", "12d", 0.25, 0.5, 0], ["As", "8c", 0.2556, 0.2556, 0.2556], ["As", "12e", 0.2852, 0, 0], ["O", "24g", 0.0883, 0.0883, 0.3854], ["O", "24g", 0.1421, 0.1421, 0.6745]], "relaxed_in": "r²SCAN", "starting_structure": "a guess, made by putting other elements into a known structure and scaling its cell"}, "ground_state": {"method": "r²SCAN", "program": "dft", "energy_above_hull_meV_per_atom": 88, "magnetic_order": "none"}, "notes_on_the_results": {"notes": ["No reliable coefficients were found. A vibration at Γ is imaginary, at 131i cm⁻¹, so in r²SCAN the crystal would distort, unless zero-point motion or heat holds it. The response to a strain is given only at a minimum. That vibration's kinetic energy is 79% As and 15% O. Moving the atoms along the vibration at 131i cm⁻¹ would lower the space group to I-4, R3 or Cm, or further, depending on how its components are combined.", "The remaining notes are on the crystal's structure and ground state.", "Another structure of this formula, one built by analogy with a form of Gd₃As₅O₁₂, in space group R3m, lies 14 meV per atom below the crystal."]}, "run_times": {"this_property": ["r²SCAN DFPT Γ-point phonons, permittivity and Born charges with their ground state (40 atoms, 3×3×3 k-mesh, further k-points of its own for the field's response): 67 s on 16 vCPUs (AMD EPYC)."]}}